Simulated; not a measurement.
{"formula": "MgZnO2", "space_group": "P3m1", "property": "point defect", "of": {"defect": "Mg vacancy"}, "method": {"name": "HSE06 supercell at one k-point, with the atoms held where r²SCAN left them after a search in PBEsol, and corrected for its size", "program": "VASP 6.6.1, with our DFT code for the band gap and the permittivities, and pydefect 0.10.1 for the correction", "known_error": "This sort of defect wasn't checked systematically, but donors' levels deeper than 0.1 eV were 0.3 eV from measured ones on average, and anion vacancies' 0.5 eV; it binds localised holes less deeply than our study in r²SCAN, by up to 2 eV in the widest gaps."}, "notes": ["Charges from +2 to −2 were calculated, in a supercell of 72 atoms whose images lie 9.8 Å apart. There, at one mean-value k-point, away from Γ, VASP relaxed 28 defect structures with PBEsol, and then, with r²SCAN, the best at each charge that the defect held. A relaxation stops, often at its first step in the second functional, once it is predicted to gain under 4 meV more in the first or 8 meV in the second, and that gain is counted. One that runs out of steps may have up to 50 meV left. The size correction (after Kumagai and Oba) uses a static permittivity of 7.0 to 7.5 by axis.", "VASP then ran HSE06 on six of the defect's structures and on the perfect cell, with the atoms held. Those are the states that were stable in r²SCAN or might become so, and the hybrid hasn't tested any other charge. The valence-band top is the perfect cell's highest level, moved by r²SCAN's step from its k-point to the true top, and the gap of 3.5 eV is HSE06's by our DFT code.", "At a charge of 0 or above, the vacancy's holes can bond the anions around it in many ways. So further starting structures brought those anions together, or moved one towards the empty site. The most promising new structures, if any, were also relaxed in r²SCAN, and count where it finds them clearly lower. A still lower one isn't ruled out.", "Only the nearest neighbours are listed, so longer bonds may be left out.", "The remaining notes are on the crystal's structure and ground state.", "The gap of an oxide of Zn, Cd, In or tetravalent Sn in r²SCAN is often half the real one."], "caution": "Some of these results are doubtful; see the notes after them.", "values": {"host_band_gap_eV": 3.54, "stable_charges": [2, -1, -2], "transition_levels": [{"charges": "+2/-1", "above_valence_band_eV": 0.66, "below_conduction_band_eV": 2.87}, {"charges": "-1/-2", "above_valence_band_eV": 1.66, "below_conduction_band_eV": 1.88}]}, "structure": {"cell": {"a": 3.261, "c": 5.128}, "sites": [["Mg", "1a", 0, 0, 0], ["Zn", "1b", "1/3", "2/3", 0.4939], ["O", "1a", 0, 0, 0.6131], ["O", "1b", "1/3", "2/3", 0.1078]], "relaxed_in": "r²SCAN", "starting_structure": "a calculated one from the Materials Project"}, "ground_state": {"method": "r²SCAN", "program": "our DFT code", "energy_above_hull_meV_per_atom": 53, "magnetic_order": "none"}, "notes_on_the_results": {"notes": ["A hybrid can put a charge's structures and spins in another order than r²SCAN does, and tends to favour bonds between anions. So any other one that r²SCAN had relaxed was to be repeated too, if by r²SCAN's differences of energy it would come within 0.2 eV of being stable in HSE06, or within 0.8 eV where it has more such bonds than r²SCAN's choice. That added one run, at a charge of +2. For the charge of +2, a state with one more such bond and no unpaired electron lies 0.10 eV below the first one that HSE06 ran, and takes its place. r²SCAN had put it 0.33 eV above its own choice.", "As the Fermi level rises through the gap, the defect's charge goes from +2 to −1, then −2. (+2/−1) lies 0.66 eV above the valence-band top and 2.87 eV below the conduction-band bottom. It takes more than one electron at once (negative U), and there the charge +1 lies 0.18 eV higher and 0 lies 0.42 eV higher. (−1/−2) lies 1.66 eV above the valence-band top and 1.88 eV below the conduction-band bottom.", "Counting from the valence-band top, the study from r²SCAN's energies, in the same gap, has (+2/−1) unsettled at 0.50 eV; (−1/−2) at 2.20 eV. That study's energy at a charge of −1 isn't plain r²SCAN's, whose self-interaction tends to spread a carrier. The trapped hole's energy is taken from its orbital, as calculated in the same structure without that carrier. Not all of that study's levels are settled.", "At a charge of −2, its 4 nearest O (at first 1.97 Å away) move by 0.2 to 0.6 Å outwards. At a charge of −1, with one unpaired electron and 74% of the atoms' spin on one O, its 4 nearest O (at first 1.97 Å away) move by 0.2 to 0.6 Å outwards. At a charge of +2, one O atom nearby moves 2.0 Å, into the empty site, and then has 2 O at 1.50 Å.", "At a charge of +2, HSE06 leaves a force of 1.2 eV/Å, net of any in the perfect cell, on an atom, so that state might gain up to some tenths of an eV by relaxing. With self-interaction taken out, the study in r²SCAN traps a hole 2.20 eV from the valence-band top, at a charge of −1. Methods can differ by half an eV or more on such a carrier, even on one structure.", "HSE06 often makes so wide a gap too narrow, by a few tenths of an eV or, in the widest, by over 2 eV, so levels may lie further from one edge or both than is given, and one just inside the true gap may be missed.", "Another form of this crystal is 3 meV per atom lower, so this one may be unstable to a distortion that this supercell can't hold."]}, "run_times": {"this_property": ["Our DFT code, r²SCAN single point (4 atoms, 240 k-points): 5 s on 4 vCPUs (AMD EPYC).", "Our DFT code, HSE06 single point (4 atoms, 240 k-points): 8 s on 16 vCPUs (AMD EPYC).", "Our DFT code, r²SCAN single point with band energies (4 atoms, 450 k-points, bands at 4 k-points): 6 s on 4 vCPUs (AMD EPYC).", "Our DFT code, r²SCAN DFPT Γ-point phonons, permittivity and Born charges with their ground state (4 atoms, 384 k-points, further k-points of its own for the field's response): 30 s on 4 vCPUs (Intel Xeon Platinum 8488C).", "pydefect, finite-size charge corrections, 35 runs: 1 to 3 s each on 4 vCPUs, summing to 77 s.", "Its runs, timed or not, include those on the perfect crystal, and the semilocal search for the defect's structures."]}}